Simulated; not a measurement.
{"formula": "FeS2", "space_group": "Pa-3", "property": "the electronic and static permittivities, Born charges and optical vibrations at Γ", "method": {"name": "the dielectric response, starting from the crystal as relaxed in BLYP", "program": "our DFT code", "run_in": "BLYP", "as_run": ["Our DFT code calculated the response to a field and the vibrations at Γ by perturbation theory in BLYP, for the relaxed crystal."], "by_quantity": ["birefringence: BLYP, of the electrons alone, at long wavelengths; in size", "refractive index: BLYP, of the electrons alone, at long wavelengths"], "in_general": "Perturbation theory gives the electronic permittivity and, except in most magnets, the Born charges. Where it can't take the ground state's functional, another stands in. Harmonic vibrations give the ions' part. Against measurements, r²SCAN's electronic permittivity was typically 5% off (HSE06's 2%), at worst 31% high or 66% low, and the top frequency 3%. Across 120 crystals, r²SCAN's static permittivity was typically 4% off below 20, and 21% above. Our DFT code gives the electrons' response and force constants. A repeat uses VASP. Our own scripts take slopes where runs give only forces or Berry phases, impose symmetry and sum rules, find the modes, and apply Gonze and Lee's formulas.", "caveats": ["In our tests r²SCAN's ε∞ was 7% above measurement in GaAs, but 29% in Cu₂O, whose band edge has d states."]}, "notes": ["Our DFT code calculated the response to a field and the vibrations at Γ by perturbation theory in BLYP, for the relaxed crystal."], "caution": "Some of these results are doubtful; see the notes after them.", "values": {"electronic_permittivity": 20.1, "static_permittivity": 25.5, "refractive_index": 4.483, "birefringence": 0, "lowest_optical_vibration_at_Γ_in_cm⁻¹": 197, "highest_vibration_at_Γ_without_the_longitudinal_shift_in_cm⁻¹": 386, "highest_vibration_at_Γ_with_the_longitudinal_shift_in_cm⁻¹": 393}, "structure": {"cell": {"a": 5.539}, "sites": [["Fe", "4a", 0, 0, 0], ["S", "8c", 0.3837, 0.3837, 0.3837]], "relaxed_in": "BLYP", "starting_structure": "a measured one from the Crystallography Open Database"}, "notes_on_the_results": {"notes": ["Electronic permittivity ε∞, with the ions held: 20.10. Well below the gap and above the vibrations, the mean gives a refractive index of 4.483. In BLYP, whose gaps are usually too narrow, the least direct gap is only 0.65 eV, so the index and the figures that follow from it may be too large. In our tests r²SCAN's ε∞ was 7% above measurement in GaAs, but 29% in Cu₂O, whose band edge has d states.", "Born charges in e, as means over directions: Fe −4.02 (principal values −4.62, −3.72 and −3.72), S +2.01 (principal values +1.89, +1.89 and +2.25).", "Static permittivity, with the ions free and the cell held: 25.5. Of the 5.39 that the ions add to the mean, 3.86 comes from the vibration at 352 cm⁻¹ (kinetic energy 52% Fe and 48% S) and 1.05 from that at 348 cm⁻¹ (79% S and 21% Fe). The lowest vibration that adds 0.1 or more is at 197 cm⁻¹ (68% Fe and 32% S), and adds 0.26. The polar vibrations' mean frequency, weighted by what each adds and taken over inverse squares, is 331 cm⁻¹.", "Optical vibrations at Γ, without the longitudinal shift, in cm⁻¹: 197, 197* (×3), 220 (×2), 251* (×3), 303* (×3), 304 (×2), 308, 309 (×3), 322 (×2), 328, 344 (×3), 348* (×3), 352* (×3), 386 (×3). Those marked * are infrared-active. The lowest one's kinetic energy is 75% Fe and 25% S, and the highest one's 100% S. With the field that a long polar wave brings, the highest frequency in any direction is 393 cm⁻¹, and that vibration's kinetic energy is 54% Fe and 46% S."], "on_the_method": {"caveats": ["In BLYP, whose gaps are usually too narrow, the least direct gap is only 0.65 eV, so the index and the figures that follow from it may be too large."]}}, "run_times": {"this_calculation": ["Our DFT code, BLYP DFPT Γ-point phonons, permittivity and Born charges with their ground state (12 atoms, 250 k-points, 360-point k-mesh for the field's response in a reduced basis, 768-point k-mesh for the sum of the electric susceptibility): 10 min on 16 vCPUs (Intel Xeon)."]}}